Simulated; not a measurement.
{"formula": "K3Zn2NiF9", "space_group": "P-3m1", "property": "orbital make-up of the electronic states", "method": {"name": "r²SCAN+U (U = 2.4 eV on Ni), with Löwdin's projections of the states", "program": "our DFT code", "known_error": "In our tests on eleven compounds of Cr to Ni, VASP's U, which acts on other orbitals than our DFT code's, gave the d states 1 to 9 points more of the valence edge, in one made the lowest empty state another band's, and moved the d states' centre up by up to 0.4 eV and the anion's p down by up to 0.6 in the five where those were compared, while another choice of orbitals often changes a share by 10 to 60% of itself."}, "notes": ["Our DFT code projects the states on free atoms' orbitals, made orthogonal by Löwdin's method, and our own script averages over energy, so counts and shares are approximate.", "A shell's centre is the mean energy of the middle 80% of its filled states, over all its element's atoms, and its marks are the means around their 10% and 90% points. Its count includes its share of the bonds, so a formally empty shell has one too.", "What a shell has below the lowest energy that is counted, as in the 2s bands of N, O and F, is left out, so its count can be short.", "In our tests against measurement (in arXiv:1505.05245 and arXiv:2007.11150), r²SCAN put the d states of Zn and Cd 1.6 to 3.2 eV too high.", "Energies are from the valence-band top, and states are counted down to −12 eV, or −17 for K 3p and Zn 3d. A shell may have gaps between its marks, so its centre is a mean and needn't be a level. Weight in a distant band can pull a mark far out, and the centre too.", "The U lowers the filled states of the shell that it acts on and raises the empty ones, so these figures depend on its size.", "The shares of the highest filled and the lowest empty state are means over any states that are degenerate with them. Those within 0.3 eV can differ, since a flatter band nearby can outweigh that state.", "The rest of the states lies in shells that aren't named, such as most elements' outer s, or in no orbital, as between the atoms. Most metals' empty p shells aren't projected on, so their neighbours' counts and shares take in part of that weight.", "The remaining notes are on the crystal's structure and ground state.", "In our tests on five chlorides and bromides, the gap in r²SCAN with a U was up to 1.5 eV too narrow. We have tested no fluoride, whose gap may be several eV too narrow.", "r²SCAN+U can choose the wrong magnetic order, or give one to a crystal that really has none."], "values": {"filled_shells": {"K 3p": {"electrons_per_atom": 6.0, "centre_eV": -10.93, "lower_mark_eV": -11.0, "upper_mark_eV": -10.9}, "Zn 3d": {"electrons_per_atom": 10.0, "centre_eV": -3.5, "lower_mark_eV": -5.1, "upper_mark_eV": -1.6}, "Ni 3d": {"electrons_per_atom": 8.1, "centre_eV": -1.89, "lower_mark_eV": -4.8, "upper_mark_eV": -0.6}, "F 2p": {"electrons_per_atom": 5.8, "centre_eV": -2.96, "lower_mark_eV": -5.1, "upper_mark_eV": -1.5}}, "shares_within_0.3_eV_of_the_valence_band_top_percent": {"F 2p": 56, "Zn 3d": 23, "Ni 3d": 19, "the rest": 1}, "shares_within_0.3_eV_of_the_conduction_band_bottom_percent": {"Ni 3d": 84, "F 2p": 7, "the rest": 8}, "shares_of_the_highest_filled_state_percent": {"F 2p": 58, "Zn 3d": 23, "Ni 3d": 19, "the rest": 1}, "shares_of_the_lowest_empty_state_percent": {"Ni 3d": 85, "F 2p": 6, "the rest": 9}}, "structure": {"cell": {"a": 5.705, "c": 6.988}, "sites": [["K", "1a", 0, 0, 0], ["K", "2d", "1/3", "2/3", 0.3343], ["Zn", "2d", "1/3", "2/3", 0.8325], ["Ni", "1b", 0, 0, 0.5], ["F", "3e", 0.5, 0, 0], ["F", "6i", 0.166, 0.834, 0.6656]], "relaxed_in": "r²SCAN+U (U = 2.4 eV on Ni)", "starting_structure": "a calculated one from the Alexandria database"}, "ground_state": {"method": "r²SCAN+U", "program": "our DFT code", "energy_above_hull_meV_per_atom": 2, "magnetic_order": "antiferromagnetic"}, "notes_on_the_results": {"notes": ["The highest energy at which K 3p holds most of the states is −10.83 eV, and the next band begins 4.50 eV above that."]}, "run_times": {"this_property": ["Our DFT code, r²SCAN+U single point with density of states (30 atoms, 5×5×5 k-mesh, 11×11×11 k-mesh for the density of states, spin-polarised): 9.4 min on 16 vCPUs (Intel Xeon)."]}}